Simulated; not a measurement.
{"formula": "Ni4PdSe8", "space_group": "C2/m", "property": "orbital make-up of the electronic states", "method": {"name": "r²SCAN, with Löwdin's projections of the states", "program": "our DFT code", "known_error": "In our tests on 61 crystals, our DFT code and VASP agreed within 0.05 eV on a centre and 1 point on a share nine times in ten, but another choice of orbitals often changes a share by 10 to 60% of itself, and typically moves a centre by 0.1 eV, or by 0.3 for an early metal's d and 0.7 for a metal's p."}, "notes": ["Our DFT code projects the states on free atoms' orbitals, made orthogonal by Löwdin's method, and our own script averages over energy, so counts and shares are approximate.", "A shell's centre is the mean energy of the middle 80% of its filled states, over all its element's atoms, and its marks are the means around their 10% and 90% points. Its count includes its share of the bonds, so a formally empty shell has one too.", "Energies are from the Fermi level, and states are counted down to −12 eV, or −17 for Se 4p. A shell may have gaps between its marks, so its centre is a mean and needn't be a level. Weight in a distant band can pull a mark far out, and the centre too.", "Densities of states are of both spins, and are converged to about 5%, except beside narrow peaks and in dips. Those at the Fermi level are averaged over about 0.1 eV, so beside a steep edge they take in its tail.", "The rest of the states lies in shells that aren't named, such as most elements' outer s, or in no orbital, as between the atoms. Most metals' empty p shells aren't projected on, so their neighbours' counts and shares take in part of that weight.", "These states are calculated without spin–orbit coupling, which would split Se 4p."], "structure": {"cell": {"a": 11.122, "b": 7.123, "c": 8.254, "beta": 131.43}, "sites": [["Ni", "4g", 0, 0.2611, 0], ["Ni", "4i", 0.2595, 0, 0.5075], ["Pd", "2c", 0, 0, 0.5], ["Se", "4i", 0.0221, 0, 0.8338], ["Se", "4i", 0.4691, 0, 0.1694], ["Se", "8j", 0.222, 0.2518, 0.6712]], "relaxed_in": "r²SCAN", "starting_structure": "a calculated one from the Alexandria database"}, "values": {"filled_shells": {"Ni 3d": {"electrons_per_atom": 8.6, "centre_eV": -2.71, "lower_mark_eV": -4.4, "upper_mark_eV": -1.4}, "Pd 4d": {"electrons_per_atom": 9.0, "centre_eV": -3.39, "lower_mark_eV": -5.5, "upper_mark_eV": -1.3}, "Se 4p": {"electrons_per_atom": 4.4, "centre_eV": -3.83, "lower_mark_eV": -6.2, "upper_mark_eV": -1.0}}, "states_at_the_fermi_level_per_eV_per_atom": 0.51, "mean_states_per_eV_per_atom_in_ranges_from_the_fermi_level": {"−1.5 to 0 eV": 0.55, "−0.3 to 0 eV": 0.47, "0 to 0.3 eV": 0.51, "0 to 1.5 eV": 0.72}, "shares_at_the_fermi_level_percent": {"Se 4p": 55, "Ni 3d": 34, "Pd 4d": 5, "the rest": 6}, "states_at_the_fermi_level_per_eV_per_atom_of_its_element": {"Ni 3d": 0.56, "Pd 4d": 0.31, "Se 4p": 0.46}}, "ground_state": {"method": "r²SCAN", "program": "our DFT code", "energy_above_hull_meV_per_atom": 26, "magnetic_order": "none"}, "notes_on_the_results": {"notes": ["Within 1.5 eV of the Fermi level the density of states, per eV and atom and averaged over about 0.1 eV, is highest (0.95) at +0.90 eV. Within 1.5 eV of the Fermi level it is lowest (0.39) at −0.75 eV."]}, "run_times": {"this_property": ["Our DFT code, r²SCAN single point with density of states (13 atoms, 7×7×7 k-mesh, 12×12×12 k-mesh for the density of states): 3.7 min on 16 vCPUs (Intel Xeon)."]}}